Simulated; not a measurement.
{"property": "capture of carriers at a defect's level", "host": "bixbyite In₂O₃", "formula": "In2O3", "space_group": "Ia-3", "defect": "Ir on a site of In", "symbol": "Ir_In", "level": "(+2/+1)", "lies_on": "site 1 of In's 2 kinds (6 O at a mean 2.18 Å in the crystal)", "series": ["Capture at the levels of Ir_In in bixbyite In₂O₃", "Capture at the (+2/+1) level of Ir_In in bixbyite In₂O₃, alone and with a neighbouring defect", "Capture at the (+2/+1) level of defects on a site of In in bixbyite In₂O₃", "Capture at the (+2/+1) level of Ir on a cation's site, in several hosts"], "method": "Every value is calculated by DFT, and not measured, in our plane-wave PAW DFT code. Each is under its method's name: the screened hybrid HSE06; DD-r²SCAN, which is r²SCAN with a share of 1/ε∞ = 0.232 of unscreened exact exchange; the middle-range hybrid HISS; or plain r²SCAN, whose gap is too narrow. The cell has 160 sites, on r²SCAN's lattice, with one mean-value k-point and smooth cutoffs centred on 510 eV (HSE06 and HISS) and 570 eV (DD-r²SCAN and r²SCAN). Each charge's start came from a search of many sites, shapes and spins in r²SCAN and HSE06. HSE06 relaxed those starts. To find two states that a downhill path joins, one charge's structure is then given the other charge and relaxed. Each method relaxed both states at those spins, and followed each along the line through the minima, with closed shells kept unpolarised. Lower electronic states were searched for at both minima's structures, and not at the other points. The points take a looser SCF tolerance than the default, which moved a test's energy by under 0.2 meV. Where the carrier leaves its orbital on the defect, the difference of the two curves is extended as a straight line. Levels have Kumagai and Oba's correction (Phys. Rev. B 89, 195205), and count from that method's own band edges. The ions beyond the cell are added, as a second vibration that a point charge displaces, to the relaxation energies, Huang–Rhys factors, light, barriers and cross-sections. Cross-sections follow Alkauskas, Yan and Van de Walle (Phys. Rev. B 90, 075202), on each method's anharmonic curves. All take HSE06's electron–phonon coupling with the bands within 26 meV of the edge, uncorrected for the cell's charge, and a point charge's Sommerfeld factor at HSE06's harmonic mean mass. That analysis is by our own code. There is no spin–orbit coupling, dispersion term, vibrational entropy or narrowing of the gap by vibrations.", "lab_check": {"result": "This kind missed most of the marks that were set before it was compared with measurements. Only its levels passed. The figures are HSE06's, mostly for Si, Ge and GaN, and no gate oxide or silicon nitride was checked.", "levels": "Passed in HSE06 and DD-r²SCAN, and missed in the other two. 55 of 57 were found, and missed by 0.13 eV on average (10% of the gap), and by up to 0.67. DD-r²SCAN's missed by 0.13, HISS's by 0.18 and r²SCAN's by 0.28. Differences within a host missed by 0.14 eV, which is 90% of their mean size, though those over 0.2 eV had the right sign in 93% of pairs. The only three in oxides (Ga₂O₃ and ZnO) were all about 0.4 eV too shallow (34 to 71% of their depth). HSE06's gaps of GaN and AlN are 8% too narrow, and the other hybrids' 5 to 16% too wide. Oxides' gaps may be further off.", "relaxation_energies": "Missed. 20 were too large by 0.17 eV on average (53% of the measured mean), as an offset and not a factor, and the other hybrids' were larger still. In GaN about 0.07 eV of that comes from how the measured ones are defined. Changes within a host were good to 28%, and those over 0.1 eV had the right sign in 96% of pairs. Ten phonon energies were 37% too low, largely as they leave out the ions beyond the cell.", "light": "Missed. All 16 energies were too low, by 0.45 eV on average (17%; DD-r²SCAN's missed by 12% and HISS's by 11%) and by up to 1.3 in ZnO, though changes over 0.2 eV within a host all had the right sign. Ten widths in GaN were within 11% on average, but their order was unreliable.", "cross_sections": "Missed badly. 30 of 44 got a value. The 16 that release under three times their relaxation energy were off by a median factor of 10, and by up to 10⁵. The other 14 were off by a median factor of about 6,000, and by up to 10¹⁰ or more, nearly all too low, as were all 7 at attractive centres.", "barriers": "Missed. The cross-sections' own had a value for only 11, which missed by 0.02 eV on average, or as much as their size. Of the 16 classical barriers on the curves, 8 were under 0.1 eV, and the rest were 0.12 to 2.3 eV. So a high barrier or a small cross-section here doesn't show that the real capture is slow."}, "known_error": "A random sample, of 69 levels of 25 defects, was repeated in HSE06 in a cell about twice as large, at one k-point. In gaps over 2 eV the levels moved by 0.3% of the gap on average, the relaxation energies by 1.5% of their mean and the barriers by 5% of theirs. In narrower gaps those were 1.3%, 7% and 27%, the last mostly in a few cases. Cross-sections typically moved under twofold, but at worst by over 10⁵ (in Ge). By the later, fuller set of those repeats, about one in nine distances between the minima, and one in seven Huang–Rhys factors, moved by 10% or more. Searching 26 crossings in all coordinates changed their barriers by about 20% of their mean, and lowered 5 by over 0.1 eV. In a small cell, VASP's HSE06 repeated 172 sums of the two relaxation energies to 0.3% of their mean in the wider gaps, and to 0.5% in the narrower. In one more it ended in another electronic state, and was 55% higher. A barrier that rests on an extended curve is rough. Searching 47 defects again, with three times the random moves, found a state that was over 0.1 eV lower at 5 of their 154 stable charges (3%), all in oxides.", "definitions": "Q is the mass-weighted distance along the straight line from the higher charge's minimum (x = 0) to the lower's (x = 1). A charge's relaxation energy is its energy at the other's structure above its own minimum. Its phonon energy is from the cell's curvature along Q about that minimum, and its Huang–Rhys factor counts the phonons in its relaxation. A barrier on the curves is the least classical energy at which the two states meet, with the carrier at its band's edge. Tunnelling or a crossing off the line can make a real activation energy far lower, and a repulsive centre's field adds to it. Marcus's is (released − λ)²/4λ, for the mean relaxation energy λ, where the two are within twofold. A capture is inverted if it releases more than the final charge's relaxation energy. Light's energies are vertical ones, between the level and that band's edge. They're given where they lie in the gap and both charges keep the carrier on the defect, and don't show that it glows. A width is at half height, for a Gaussian. It takes one vibration along the line for all those in the cell, and so is narrower than they would give wherever soft and stiff ones both take part. A cross-section is for direct capture by many phonons alone, into one final structure, and is the coefficient over √(3kT/m), with the density-of-states mass. It leaves out capture through excited or hydrogen-like states, other vibrations, Auger capture and light, so a real one can be far larger. The carrier is taken to be in its band, though many oxides trap holes by themselves. A host's atom between the sites, with an empty site beside it, has sometimes just swung aside by about 1 Å, with its bonds whole. A small v is a vacancy.", "notes_with_values_in_HSE06_unless_they_name_another_method": ["In this host HSE06 traps a hole with no defect, about 0.12 eV from its band's edge. So a defect binds one only by as much as its level is deeper than that."], "band_gap_eV": {"HSE06": 2.6, "DD-r²SCAN": 3.52, "HISS": 3.55, "r²SCAN": 1.67}, "level_above_valence_band_eV": {"HSE06": 1.16, "DD-r²SCAN": 1.58, "HISS": 1.46, "r²SCAN": 0.68}, "distance_between_the_minima_u½Å": {"HSE06": 1.7, "DD-r²SCAN": 1.73, "HISS": 1.78, "r²SCAN": 1.49}, "longest_move_of_an_atom_Å": {"HSE06": 0.13, "DD-r²SCAN": 0.14, "HISS": 0.14, "r²SCAN": 0.11}, "part_of_each_relaxation_energy_from_ions_beyond_the_cell_eV": 0.22, "states": [{"charge": 2, "net_spin_μB": 2, "structure_in_HSE06": "One Ir lies on a 6-fold site of In, with 6 O at 1.90 to 2.02 Å.", "relaxation_energy_eV": {"HSE06": 0.72, "DD-r²SCAN": 0.76, "HISS": 0.84, "r²SCAN": 0.58}, "phonon_energy_meV": {"HSE06": 40, "DD-r²SCAN": 41, "HISS": 42, "r²SCAN": 39}, "Huang_Rhys_factor": {"HSE06": 16.0, "DD-r²SCAN": 16.0, "HISS": 18.0, "r²SCAN": 12.0}}, {"charge": 1, "net_spin_μB": 1, "structure_in_HSE06": "One Ir lies on a 6-fold site of In, with 6 O at 2.00 to 2.06 Å.", "relaxation_energy_eV": {"HSE06": 0.81, "DD-r²SCAN": 0.86, "HISS": 0.93, "r²SCAN": 0.66}, "phonon_energy_meV": {"HSE06": 41, "DD-r²SCAN": 42, "HISS": 43, "r²SCAN": 41}, "Huang_Rhys_factor": {"HSE06": 17.0, "DD-r²SCAN": 18.0, "HISS": 20.0, "r²SCAN": 14.0}}], "electron_capture": {"reaction": "Ir_In(+2) + e⁻ → Ir_In(+1)", "centre": "attractive", "energy_released_eV": {"HSE06": 1.44, "DD-r²SCAN": 1.94, "HISS": 2.09, "r²SCAN": 0.99}, "barrier_rests_on_an_extended_curve_in": "HSE06, DD-r²SCAN, HISS and r²SCAN", "barrier_on_the_curves_eV": {"r²SCAN": 0.04}, "Marcus's_barrier_eV": {"HSE06": 0.15, "DD-r²SCAN": 0.39, "HISS": 0.41, "r²SCAN": 0.05}, "emitted_light_eV": {"HSE06": 0.64, "DD-r²SCAN": 1.08, "HISS": 1.16, "r²SCAN": 0.33}, "its_width_at_0_K_eV": {"HSE06": 0.47, "DD-r²SCAN": 0.49, "HISS": 0.51}, "absorbed_light_that_frees_the_carrier_eV": {"HSE06": 2.16, "DD-r²SCAN": 2.7, "HISS": 2.93, "r²SCAN": 1.57}, "doubts_on_the_cross_section": "An attractive centre often captures much faster through its hydrogen-like states.", "direct_multiphonon_cross_section_at_300_K_cm²": {"HSE06": 1.4e-15, "DD-r²SCAN": 1.2e-17, "HISS": 6.4e-18, "r²SCAN": 8.8e-15}, "its_range_among_the_hybrids_in_decades": 2.3, "in_HSE06": {"coupling_eV_per_u½Å": 0.02, "coupling_taken_at": "Ir_In(+1)", "Sommerfeld_factor_at_300_K": 14.0, "coefficient_at_300_K_cm³_per_s": 3.5e-08, "cross_section_cm²": {"150 K": 1.4e-15, "450 K": 1.7e-15}, "its_activation_energy_near_300_K_eV": 0.01}}, "hole_capture": {"reaction": "Ir_In(+1) + h⁺ → Ir_In(+2)", "centre": "repulsive", "energy_released_eV": {"HSE06": 1.16, "DD-r²SCAN": 1.58, "HISS": 1.46, "r²SCAN": 0.68}, "barrier_rests_on_an_extended_curve_in": "HSE06, DD-r²SCAN, HISS and r²SCAN", "barrier_on_the_curves_eV": {"HSE06": 0.09, "r²SCAN": 0.01}, "Marcus's_barrier_eV": {"HSE06": 0.05, "DD-r²SCAN": 0.18, "HISS": 0.09, "r²SCAN": 0.0}, "emitted_light_eV": {"HSE06": 0.44, "DD-r²SCAN": 0.82, "HISS": 0.62, "r²SCAN": 0.1}, "its_width_at_0_K_eV": {"DD-r²SCAN": 0.41, "HISS": 0.43}, "absorbed_light_that_frees_the_carrier_eV": {"HSE06": 1.97, "DD-r²SCAN": 2.44, "HISS": 2.38, "r²SCAN": 1.34}, "doubts_on_the_cross_section": "With the coupling at Ir_In(+1) instead, HSE06 gives 6.3e-23 cm². A point charge overstates the repulsion of so heavy or weakly screened a carrier.", "direct_multiphonon_cross_section_at_300_K_cm²": {"HSE06": 3e-21, "DD-r²SCAN": 4.9e-23, "HISS": 7.4e-22, "r²SCAN": 1.7e-20}, "its_range_among_the_hybrids_in_decades": 1.8, "in_HSE06": {"coupling_eV_per_u½Å": 0.017, "coupling_taken_at": "Ir_In(+2)", "Sommerfeld_factor_at_300_K": 3.1e-06, "coefficient_at_300_K_cm³_per_s": 1.5e-14, "cross_section_cm²": {"150 K": 4.4e-23, "450 K": 2.6e-20}, "its_activation_energy_near_300_K_eV": 0.15}}, "agreement_between_methods": {"the_level_lies": {"in the gap's lower half": "HSE06, DD-r²SCAN, HISS and r²SCAN"}, "the_lower_barrier_on_the_curves_is": {"neither, within 0.05 eV or both too high": "HSE06 and r²SCAN", "the hole's": "DD-r²SCAN and HISS"}, "the_electron's_capture_is": {"inverted": "HSE06, DD-r²SCAN, HISS and r²SCAN"}, "the_hole's_capture_is": {"inverted": "HSE06, DD-r²SCAN, HISS and r²SCAN"}, "range_of_λ_among_the_hybrids_as_percent_of_its_mean": 14}, "atoms_in_HSE06": {"orbital_that_takes_the_carrier": "By Löwdin's projections at x = 0.5 and one k-point, which can make like atoms differ, it has 61% on Ir1 (mostly d), 7% on O1 (mostly p) and 7% on O2 (mostly p), and 1% on the half of the atoms that is furthest from the defect.", "bonds_and_near_distances_that_change_most_Å_from_+2_to_+1": ["In4–O1 2.407 → 2.263", "O2–In3 2.406 → 2.263", "O1–Ir1 1.903 → 2.003", "O2–Ir1 1.904 → 2.003", "In2–O1 2.368 → 2.290", "O2–In1 2.367 → 2.290"], "columns": "atom | place at x = 0, in Å from the defect's middle | move to x = 1, in Å | moments at x = 0 and 1, in μB | Bader charges likewise", "nearest_atoms": ["Ir1 | 0.00 0.00 0.00 | 0.00 0.00 0.00 | 1.25 0.73 | 2.14 1.85", "O1 | -1.22 0.74 -1.26 | -0.02 0.11 -0.06 | 0.22 0.06 | -1.12 -1.20", "O2 | 1.22 -0.74 1.26 | 0.02 -0.11 0.06 | 0.22 0.06 | -1.13 -1.20", "O3 | 1.32 1.26 -0.86 | 0.01 0.04 -0.05 | 0.03 -0.01 | -1.18 -1.20", "O4 | -1.31 -1.26 0.86 | -0.01 -0.04 0.05 | 0.03 -0.01 | -1.18 -1.20", "O5 | 0.87 -1.29 -1.28 | 0.00 0.01 -0.01 | 0.02 0.04 | -1.19 -1.20", "O6 | -0.87 1.29 1.28 | 0.00 -0.01 0.01 | 0.02 0.04 | -1.19 -1.20", "In1 | 2.56 -2.20 -0.04 | -0.02 0.01 0.02 | 0.02 0.01 | 1.97 1.97", "In2 | -2.56 2.20 0.04 | 0.02 -0.01 -0.02 | 0.02 0.01 | 1.97 1.97", "In3 | -0.03 -2.57 2.20 | 0.03 0.04 -0.02 | 0.02 0.00 | 1.97 1.96", "In4 | 0.03 2.57 -2.20 | -0.03 -0.04 0.02 | 0.02 0.00 | 1.97 1.96", "O7 | -1.40 3.63 -0.97 | -0.02 0.06 0.01 | 0.02 0.01 | -1.29 -1.31"]}, "curves_in_HSE06": {"columns": "x | Q in u½Å | the cell's energy in eV above its own minimum, of Ir_In(+2) | of Ir_In(+1). Brackets mark a point that the curve leaves out, as one charge's electrons are changing their state there or before it, and a dash one that wasn't obtained.", "points": ["-2.00 | -3.41 | 2.617 | –", "-1.50 | -2.56 | 1.416 | –", "-1.01 | -1.72 | 0.615 | –", "-0.51 | -0.86 | 0.149 | (1.313)", "0.00 | 0.00 | 0.000 | 0.584", "0.25 | 0.42 | 0.034 | 0.328", "0.50 | 0.85 | 0.134 | 0.146", "0.75 | 1.27 | 0.295 | 0.036", "1.00 | 1.70 | 0.499 | 0.000", "1.49 | 2.53 | (0.971) | 0.139", "2.02 | 3.43 | – | 0.596", "2.57 | 4.36 | – | 1.414", "3.11 | 5.29 | – | 2.622"]}, "host_crystal": {"primitive_cell_Å": ["5.0785 5.0785 5.0785", "5.0785 -5.0785 -5.0785", "-5.0785 5.0785 -5.0785"], "supercell_matrix": [[-1, 1, 0], [-1, -1, -2], [-1, -2, -1]], "nearest_image_Å": 14.4, "means_over_directions_in_r²SCAN": {"optical_permittivity": 4.31, "static_permittivity": 10.5, "mean_longitudinal_optical_phonon_meV": 70}, "masses_of_one_band_and_valley_in_HSE06": {"electron": {"density_of_states": 0.22, "harmonic_mean": 0.22}, "hole": {"density_of_states": 5.0, "harmonic_mean": 4.4}}}, "run_times": ["HSE06 relaxation and search for lower electronic states in our DFT code, 3 runs (160 atoms): 36 to 86 s each on one H100.", "HSE06 in our DFT code: both charges' relaxations, the points of both curves, and the searches for lower electronic states (160 atoms): 431 s on one H100.", "HSE06 relaxation of the perfect supercell, and band edges in the primitive cell, in our DFT code (160 atoms): 18 s on one H200.", "HSE06 electron–phonon couplings with the band edges in our DFT code (160 atoms): 355 s on one H100.", "DD-r²SCAN in our DFT code: both charges' relaxations, the points of both curves, and the searches for lower electronic states (160 atoms): 619 s on one H100.", "DD-r²SCAN relaxation of the perfect supercell, and band edges in the primitive cell, in our DFT code (160 atoms): 16 s on one H100.", "HISS in our DFT code: both charges' relaxations, the points of both curves, and the searches for lower electronic states (160 atoms): 523 s on one H100.", "HISS relaxation of the perfect supercell, and band edges in the primitive cell, in our DFT code (160 atoms): 38 s on one H200.", "r²SCAN in our DFT code: both charges' relaxations, the points of both curves, and the searches for lower electronic states (160 atoms): 2,085 s on 32 vCPUs (AMD EPYC 9755).", "r²SCAN relaxation of the perfect supercell, and band edges in the primitive cell, in our DFT code (160 atoms): 84 s on 32 vCPUs (Intel Xeon)."]}